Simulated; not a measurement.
{"fragment": "TaNCl2", "formula": "TaNCl2", "face": "ε-TaN(10-11)", "about": "Part of a network of reactions for the thermal atomic layer deposition of TaN on itself. The slab was cut from the crystal at rev-vdW-DF2's lattice (a = 5.210, c = 2.913 Å), and is 9.2 Å thick, with its lowest 58% of atoms held and N outermost. In rev-vdW-DF2 it had the lowest surface energy of 12 endings with the film's own formula, of 4 low-index faces that aren't polar, each in its smallest cell. In rev-vdW-DF2's tests of this slab with Cl, CO and an adatom, a finer k-mesh than the energies' moved an energy of adsorption by up to 0.02 eV (0.7%), a wider cell (where the site was the same) by 0.006 eV (0.3%), and more held layers by 0.03 eV (1.1%), where the percentages are of those energies' mean size. Vibrations are taken on a rigid slab, so by the reduced mass the stretch of a bond to one of its N, other than H's, can be a quarter or more too low. The film is taken to be this form of the crystal, though it may grow in another, or be amorphous.", "method": "Plane-wave PAW DFT. rev-vdW-DF2 made the structures and vibrations, from starts that learned potentials proposed, and r²SCAN+rVV10, optB88-vdW and RPBE are single points on those structures. optB88-vdW is close kin to rev-vdW-DF2, so their agreement shows little, and RPBE has no dispersion, so it binds large fragments too weakly. A star marks what is adsorbed. Each fragment is alone in its cell on a clean face, where a film that grows is crowded and rough. Energies are electronic, with no zero-point energy unless they say so. The slab is Ta48N48, with its lowest 56 atoms held, in a cell of 1.12 nm² by 25 Å, with a dipole correction. Its k-mesh is 2×2 shifted for structures and 3×3 shifted for energies, which are extrapolated from a Gaussian smearing of 0.2 eV. Each energy had a search for lower electronic states. rev-vdW-DF2's also tested for a magnet, and the other methods have spin only where it found one. Free molecules and solids were relaxed in rev-vdW-DF2 too, in cells and meshes of their own, and each method has one cutoff for them and the slab. Atoms count as bonded within 1.22 times the sum of their covalent radii plus 0.1 Å, and hollows of different stacking aren't told apart. Wavenumbers are with the slab held still, so by the reduced mass the stretch of a bond to one of its atoms is too low, by up to about half where that atom is much the lighter.", "search": "The learned potential PET-MAD relaxed 112 starts, which were made by docking it at random sites. It then tried 64 changes to the lowest. Another learned potential relaxed 144 more starts. DFT relaxed 5 of the proposed structures.", "known_errors": ["Against 9 binding energies of H, O and small molecules on Ru, Rh and Ir, derived from measurements, the mean absolute error was 0.33 eV (29% of the mean size) in rev-vdW-DF2, 0.49 (43%) in r²SCAN+rVV10, 0.33 (29%) in optB88-vdW and 0.29 (25%) in RPBE. In rev-vdW-DF2, all of them were too strong. RPBE's error is mostly that of NH₃ and two alkanes, which it binds too weakly or not at all. In rev-vdW-DF2, 7 differences between them of over 0.2 eV (0.61 on average) were 25% off, and 100% had the right sign. So rev-vdW-DF2 missed our pass mark (0.2 eV and 25%, with differences under 50% off and 85% right in sign). Trends between faces are barely tested. No measured case had a halogen, a precursor or a large ligand, or was on Mo or a compound.", "In all 26 whole reactions that were checked against tabulated enthalpies (of metal halides, carbonyls and RuO₄), all four methods put the way from the gaseous precursor to the film too far uphill, by a mean 1.6 to 1.9 eV a molecule (47% to 57% of the mean size). Their spread doesn't show this error, and how it's shared among the steps is unknown.", "A random 75 early fragments were searched again, about three times as hard and from another seed. In rev-vdW-DF2 that found a state over 0.1 eV lower (3% of a mean formation energy) in 6 of them, by at most 0.8 eV. The larger ones among them had had about 50 to 65 starts on PET-MAD, where later ones have 112."], "first_starts_that_became_something_else_on_PET-MAD": {"TaNCl* + Cl*": 16}, "formation_energy_eV": {"reaction": "Ta(solid) + 2 HCl(g) + NH3(g) → TaNCl2* + 2.5 H2(g)", "rev-vdW-DF2": -5.42, "r²SCAN+rVV10": -5.77, "optB88-vdW": -5.77, "RPBE": -4.34, "range": "1.43 eV, 27% of their mean size (0.35 eV without RPBE)", "signs": "agree"}, "in_rev-vdW-DF2": {"bonded": "Ta to 1 N and 4 Ta; Cl to 1 Ta; N to 2 Ta", "bonds_to_the_slab_Å": {"Ta1–N(s)": [2.26], "Ta1–Ta(s)": [2.75, 3.08, 3.17, 3.28], "Cl2–Ta(s)": [2.53], "N4–Ta(s)": [2.05, 2.32]}, "own_bonds_Å": {"Ta1–Cl2": 2.46, "Ta1–Cl3": 2.31, "Ta1–N4": 1.89}, "bader_charge_e": -0.98, "bader_charges_e": {"Ta1": 1.65, "Cl2": -0.62, "Cl3": -0.59, "N4": -1.43}, "work_function_eV": {"clean": 4.28, "with_it": 4.62}, "d_band_centre_of_the_bonded_atoms_when_clean_eV": 0.9, "largest_move_of_a_slab_atom_Å": 0.23, "wavenumbers_cm-1": "62 70 89 100 126 157 202 289 293 354 518 723", "poses_and_their_eV_above_it_on_the_structures_mesh": [["Ta to 1 N and 4 Ta; Cl to 1 Ta; N to 2 Ta", 0.0], ["Ta to 2 N and 4 Ta; Cl to 1 Ta; N to 2 Ta", 0.02], ["Ta to 2 N and 4 Ta; Cl to 1 Ta; N to 2 Ta", 0.26], ["Ta to 1 N and 2 Ta; Cl to 1 Ta; N to 2 Ta", 0.48]], "structure_Å": "Ta1 0.00 0.00 1.30; Cl2 -1.09 -2.11 1.94; Cl3 1.76 0.96 2.45; N4 -1.34 1.27 0.89; Ta(s) 0.86 0.09 -1.31; Ta(s) -2.57 0.16 -0.73; Ta(s) -0.49 -2.45 -0.49; Ta(s) -0.52 2.61 -0.44; N(s) 1.24 -1.45 0.09"}, "doubts": ["Some of these results are doubtful; see the notes after them."], "notes_on_the_results": {"doubts": ["In DFT 1 of its 5 starts didn't stay whole, and the lowest of those became TaNCl* + Cl*, so this minimum may be a high and short-lived one, whose energy is no guide to how strongly the face binds it."]}, "run_times": ["a search for a fragment's poses with the learned potential PET-MAD (100 atoms): 369 s on 16 vCPUs (Intel Xeon).", "relaxations with a learned potential, and not DFT (100 atoms): 36 s on one shared H100.", "rev-vdW-DF2 relaxation of a slab, 6 runs (96 to 100 atoms): 72 to 504 s each on 16 vCPUs (AMD EPYC, Intel Xeon).", "rev-vdW-DF2 single point on a slab, with a search for lower electronic states, 4 runs (96 to 100 atoms): 51 to 1,028 s each on 16 vCPUs (AMD EPYC, Intel Xeon).", "r²SCAN+rVV10 single point on a slab, with a search for lower electronic states, 2 runs (96 to 100 atoms): 514 to 538 s each on 16 vCPUs (Intel Xeon).", "optB88-vdW single point on a slab, with a search for lower electronic states, 2 runs (96 to 100 atoms): 78 to 145 s each on 16 vCPUs (AMD EPYC, Intel Xeon).", "RPBE single point on a slab, with a search for lower electronic states, 2 runs (96 to 100 atoms): 153 to 164 s each on 16 vCPUs (Intel Xeon).", "rev-vdW-DF2 force constants of an adsorbate by finite differences in the DFT code (100 atoms): 513 s on 16 vCPUs (AMD EPYC)."]}